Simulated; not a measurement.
{"formula": "C13H16N6O", "space_group": "P-1", "property": "band gap", "method": {"name": "HSE06, without phonons or spin–orbit coupling, but for the values that name the coupling", "program": "dft", "known_error": "In our tests on crystals of molecules or rare-gas atoms, HSE06's gap was 2 to 4.6 eV narrower than our G₀W₀'s and 3.8 narrower than one measured band gap, though 0.3 above one edge of absorption."}, "notes": ["Coordinates of k are in the reciprocal axes of the conventional cell."], "structure": {"cell": {"a": 5.71, "b": 9.93, "c": 12.116, "alpha": 65.33, "beta": 75.73, "gamma": 85.54}, "sites": [["C", "2i", 0.0007, 0.4597, 0.2446], ["C", "2i", 0.0755, 0.6859, 0.7172], ["C", "2i", 0.1399, 0.2278, 0.4267], ["C", "2i", 0.1463, 0.483, 0.3148], ["C", "2i", 0.1699, 0.9032, 0.845], ["C", "2i", 0.2271, 0.5336, 0.8732], ["C", "2i", 0.2506, 0.8936, 0.9608], ["C", "2i", 0.3213, 0.6501, 0.3767], ["C", "2i", 0.3432, 0.8067, 0.7905], ["C", "2i", 0.364, 0.8097, 0.3465], ["C", "2i", 0.4244, 0.2872, 0.6706], ["C", "2i", 0.4718, 0.8009, 0.9627], ["C", "2i", 0.4779, 0.2453, 0.1288], ["H", "2i", -0.0171, 0.8634, 0.8715], ["H", "2i", 0.0067, 0.7382, 0.0831], ["H", "2i", 0.1537, 0.7071, 0.2268], ["H", "2i", 0.1507, 0.0094, 0.5503], ["H", "2i", 0.1774, 0.0178, 0.7768], ["H", "2i", 0.2677, 0.5739, 0.4742], ["H", "2i", 0.2927, 1.0044, 0.9505], ["H", "2i", 0.318, 0.1385, 0.5638], ["H", "2i", 0.3282, 0.498, 0.9444], ["H", "2i", 0.3162, 0.8911, 0.2626], ["H", "2i", 0.3108, 0.3237, 0.6043], ["H", "2i", 0.3275, 0.8421, 0.424], ["H", "2i", 0.3348, 0.2692, 0.7655], ["H", "2i", 0.3277, 0.313, 0.1468], ["H", "2i", 0.4332, 0.8704, 0.6923], ["H", "2i", 0.4245, 0.2241, 0.9674], ["O", "2i", 0.0693, 0.8336, 0.0744], ["N", "2i", 0.0133, 0.8066, 0.6273], ["N", "2i", 0.0966, 0.4464, 0.8534], ["N", "2i", 0.2061, 0.6196, 0.2973], ["N", "2i", 0.2178, 0.3641, 0.4033], ["N", "2i", 0.2222, 0.6796, 0.7935], ["N", "2i", 0.2303, 0.1127, 0.5123]], "relaxed_in": "r²SCAN+rVV10", "starting_structure": "a measured one from the Crystallography Open Database"}, "values": {"band_gap_eV": 4.13, "gap_type": "indirect", "valence_top_at": "Γ", "conduction_bottom_at": "zone-boundary point k = (0.5, 0.5, 0.5)", "least_direct_gap_eV": 4.26, "least_direct_gap_at": "zone-boundary point k = (0.5, 0.5, 0.5)", "band_gap_with_spin_orbit_eV": 4.13}, "ground_state": {"method": "r²SCAN+rVV10", "program": "dft", "energy_above_hull_meV_per_atom": 197, "band_gap_eV": 3.35, "magnetic_order": "none"}, "notes_on_the_results": {"notes": ["Spin–orbit coupling doesn't change the gap in r²SCAN on this structure, and so is taken not to change HSE06's."]}, "run_times": {"this_property": ["HSE06 single point with band energies (72 atoms, 12 k-points, bands at 4 k-points): 57 s on 32 vCPUs (AMD EPYC).", "r²SCAN single point, 2 runs (72 atoms): 5 s (16 k-points) and 27 s (72 k-points) on 16 vCPUs.", "r²SCAN single point with band energies, 3 runs (72 atoms, 16 k-points): from 7 s (bands at 15 k-points) to 68 s (bands at 81 k-points) on 16 vCPUs, summing to 97 s.", "r²SCAN+SOC single point with band energies (72 atoms, 16 k-points, with a search for the band edges over many further k-points): 26 s on 16 vCPUs (AMD EPYC).", "Together these used 72 vCPU-minutes.", "Of these, the runs added for a study of the band edges with spin–orbit coupling (methods run: r²SCAN, r²SCAN+SOC) used 41 vCPU-minutes.", "A calculation may also rest on runs that weren't added for it."]}}